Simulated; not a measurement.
{"formula": "RbYCo2Cl8", "space_group": "C2/m", "property": "refractive index and optical absorption", "method": {"name": "r²SCAN+U+rVV10 by independent particles, moved to HSE06's gap, without excitons, local fields, phonons or spin–orbit coupling", "program": "dft", "known_error": "We have no test on magnets, and in our tests on 54 other crystals with direct gaps over 1.2 eV, it missed the refractive index measured below the gap by 3% on average."}, "notes": ["In a magnet one shift for all transitions is crude, and those within an ion's own shell, which colour many such crystals, are missing.", "The onsets share the error of HSE06's gap. In our tests on 44 magnetic insulators of 3d metals, HSE06 missed the measured gap, mostly an edge of absorption, by 0.7 eV on average, and was usually too wide.", "Coordinates of k are in the reciprocal axes of the conventional cell.", "The remaining notes are on the crystal's structure and ground state.", "In our tests on five chlorides and bromides, the gap in r²SCAN with a U was up to 1.5 eV too narrow.", "r²SCAN+U+rVV10 can choose the wrong magnetic order, or give one to a crystal that really has none."], "values": {"refractive_index_at_long_wavelengths": 1.7, "electronic_permittivity": 2.88, "refractive_index_at_589_nm": 1.72, "refractive_index_at_589_nm_by_polarisation": {"along b": 1.71, "at 27° from a": 1.71, "at 17° from c": 1.75}, "birefringence_at_long_wavelengths": 0.038, "birefringence_at_589_nm": 0.043, "abbe_number": 36, "onset_of_direct_absorption_at_1_per_μm_eV": 4.65, "onset_above_band_gap_eV": 0.27, "onset_of_direct_absorption_at_10_per_μm_eV": 4.78, "direct_absorption_at_589_nm_per_μm": 0, "efficiency_of_an_ideal_solar_cell_0.5_μm_thick_by_direct_absorption_percent": 0.0}, "structure": {"cell": {"a": 10.193, "b": 7.244, "c": 9.358, "beta": 99.3}, "sites": [["Rb", "2a", 0, 0, 0], ["Y", "2c", 0, 0, 0.5], ["Co", "4i", 0.3955, 0, 0.7219], ["Cl", "4i", 0.2571, 0, 0.5014], ["Cl", "4i", 0.3165, 0, 0.9278], ["Cl", "8j", 0.033, 0.2483, 0.7106]], "relaxed_in": "r²SCAN+U+rVV10 (U = 2.3 eV on Co)", "starting_structure": "a calculated one from the Alexandria database"}, "ground_state": {"method": "r²SCAN+U+rVV10", "program": "dft", "energy_above_hull_meV_per_atom": 86, "magnetic_order": "antiferromagnetic"}, "notes_on_the_results": {"notes": ["Every transition is moved up by 1.10 eV, which makes the least direct gap 4.37 eV, as in HSE06. That is also its band gap.", "The transition across r²SCAN+U+rVV10's least direct gap, at the zone-boundary point k = (0, 0, 0.5), is forbidden or nearly so: its Kane energy 2|p|²/m is under 0.01 eV. The first transition at that point whose mean Kane energy is 1 eV or more lies 2.60 eV higher.", "Some polarisation reaches 1 per μm at 4.43 eV, and at 4.70 eV all of them do, a spread of 0.27 eV. The first polarisation lies at 10° from a and the last at 21° from a, 30° apart. In between, the strongest absorption falls back to 0.04 per μm, at 4.60 eV.", "Up to 11 eV, the mean ε₂, smoothed by 0.1 eV, has peaks of 0.73 at 4.8 eV and 2.2 at 7.5 eV."]}, "run_times": {"this_property": ["HSE06 single point with band energies (12 atoms, 18 k-points, bands at 7 k-points, spin-polarised): 51 s on 16 vCPUs (Intel Xeon).", "r²SCAN+U+rVV10 single point with independent-particle optics (12 atoms, 120 k-points, 60-point k-mesh for the optics, 131 bands, k·p interpolation between the k-points, spin-polarised): 82 s on 16 vCPUs (Intel Xeon).", "r²SCAN+U+rVV10 single point with independent-particle optics (12 atoms, 120 k-points, 1 k-point for the optics, 41 empty bands, spin-polarised): 2.3 min on 16 vCPUs (Intel Xeon).", "Together these used 72 vCPU-minutes."]}}